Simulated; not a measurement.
{"formula": "Ba2InAlO5", "space_group": "P6_3/mmc", "property": "barrier to an ion's migration", "of": {"ion": "Ba", "charge": 2, "mechanism": "interstitial", "path": "the easiest"}, "method": {"name": "HSE06 in a supercell, on paths from nudged elastic bands in the learned potential PET-MAD", "program": "The DFT code, with UPET 0.3.1 and ASE 3.30 for the paths", "known_error": "In our tests on 21 barriers of charged defects in insulators, nearly all of them vacancies, HSE06 missed the measured one by 0.16 eV on average and was too low in 17, where r²SCAN missed by 0.13 eV."}, "notes": ["The barrier is the least energy, above the lowest form of one isolated interstitial, at which the hops that were found join into an endless path. The energy to make the interstitial, its binding to other defects, and zero-point motion are left out.", "The supercell has 108 atoms and repeats every 10.1 Å, with the crystal's lattice held. The interstitial is made by adding Ba²⁺, against a uniform background charge, so no polaron goes with it. The lattice is r²SCAN's, and HSE06's own could give another barrier. The potential has no notion of charge, so its own energies may be those of another charge.", "The potential's own figures and the hops' lengths come from structures that the learned potential PET-MAD relaxed and DFT didn't. The potential was trained on r²SCAN, and has no notion of charge.", "HSE06 samples the supercell's whole zone with one special k-point.", "The search follows a limited number of forms and hops, and can miss a lower path.", "Fixed settings of the search for hops, unless a run says otherwise: BFGS relaxes the defect's forms to 0.015 eV/Å or for 150 steps, whichever comes first. Each hop is first relaxed halfway along, in up to 5 of the roomiest ways past the atoms in between. Only hops that may bear on a barrier, and a few more, get a band, by one of those ways. Another way gets one only if its middle lies below that band's top, so a lower way can be missed. A band starts with 5 to 9 images between its ends, and has springs of 1 eV/Å² and the improved tangent. FIRE moves it to 0.3 eV/Å or for 25 steps, and then, with its top image climbing and looser limits for the others, to 0.04 eV/Å or for 80 steps. A band that passes a resting place is split there. A top image that hasn't settled is then moved on its own, by BFGS. A hop is given up if its ends relax to other places, if over 0.12 eV/Å is left on its top image, or if an atom jumps over 2.2 Å between images. In a larger cell BFGS relaxes each form and saddle to 0.01 eV/Å or for 110 steps, with a saddle kept from moving along its unstable mode, or along its band if none is found. It counts as lost there if its fastest atom's distance to one of its 4 nearest neighbours changes by over 0.3 Å. Any band still running 120 minutes into the search is stopped, and so is any relaxation at 180 minutes.", "Fixed settings of the denser bands in PET-MAD: up to 12 hops that still have no saddle, and may decide the easiest path or the barrier that was asked for, get such bands from two starts, and keep the lower. Those have 7 to 35 images between their ends, whatever number the run has set, and springs of 5 eV/Å². FIRE moves them whole for up to 250 steps, and only then do their top images climb, by BFGS. They are given up 220 minutes into the search, and in this potential the search's other two limits on time are 180 minutes longer than usual.", "Fixed settings of DFT's correction of a hop: it takes up to 10 quasi-Newton steps, which start from the potential's force constants and move no atom over 0.2 Å. They end once the next is predicted to change the energy by under 0.02 eV, or 0.06 after the last that is allowed, and that change is added. A saddle whose first forces reach 0.15 eV/Å (rms) is also tested by a step off it, if any step is left. HSE06 takes its own such steps after the semilocal functional's, from that one's geometry and force constants wherever it has settled the cell.", "The remaining notes are on the crystal's structure and ground state.", "A real form can lie above another if it is made at high pressure or temperature. DFT can also misrank two forms, as r²SCAN puts rutile above anatase, and hcp Co above bcc.", "The gap of an oxide of Zn, Cd, In or tetravalent Sn in r²SCAN is often half the real one."], "caution": "Some of these results are doubtful; see the notes after them.", "structure": {"cell": {"a": 5.86, "c": 19.765}, "sites": [["Ba", "2a", 0, 0, 0], ["Ba", "2c", "1/3", "2/3", 0.25], ["Ba", "4f", "1/3", "2/3", 0.6057], ["In", "4f", "1/3", "2/3", 0.0667], ["Al", "4e", 0, 0, 0.1631], ["O", "2b", 0, 0, 0.25], ["O", "6g", 0.5, 0, 0], ["O", "12k", 0.1633, 0.3266, 0.1338]], "relaxed_in": "r²SCAN", "starting_structure": "a measured one from the Crystallography Open Database"}, "values": {"barrier_eV": 0.57, "path_crosses_the_crystal": "in the ab plane", "hops_calculated_in_DFT": [{"between": "two like interstitial sites", "length_Å": 2.13, "direction": "along a", "saddle_above_the_lowest_form_eV": 0.57}], "neighbours_of_the_moving_ion": {"at_the_limiting_saddle": "3 O at 2.57 to 2.70 Å and 2 Al at 2.98 Å", "nearest_other_atom_there": "O at 3.08 Å", "nearest_O_there_had_they_not_moved": "2.31 to 3.17 Å"}, "by_the_learned_potential_alone": {"barrier_without_size_correction_eV": 0.67, "energies_along_the_limiting_hop_without_size_correction_eV": [0.02, 0.09, 0.17, 0.41, 0.67, 0.16, 0.0], "limiting_hop_bows_by_Å": 0.5}}, "ground_state": {"method": "r²SCAN", "program": "dft", "energy_above_hull_meV_per_atom": 18, "magnetic_order": "none"}, "notes_on_the_results": {"notes": ["In PET-MAD the perfect supercell is slightly unstable: relaxed from small random shifts, its atoms end up to 0.42 Å from their sites, and its energy falls by 5.0 meV per atom, or 0.54 eV in all. The hops are those of the distorted supercell, with one of each kind standing for the rest.", "As the potential relaxes it in this supercell, without DFT, the interstitial is at (0.55, 0.09, 0.25), with 6 O at 2.72 to 2.89 Å, 4 Al at 3.40 Å and 3 Ba at 3.03 to 3.37 Å.", "The path also needs 1 other kind of hop, with a lower saddle, which this calculation left to the potential.", "The barrier isn't corrected for the strain between the defect and its periodic copies, which is often worth 0.1 eV. The potential's correction, from a cell of 324 atoms (17.6 Å), wasn't applied, since not every form and saddle could be followed into that cell. By a sum over point charges, the charge's interaction with its copies makes the barrier too low by about 0.7 eV divided by the static permittivity, which wasn't calculated.", "For comparison, r²SCAN by the DFT code puts the limiting saddle 0.55 eV above the same form of the interstitial, in the same supercell, where HSE06 has 0.57.", "On the interstitial as r²SCAN had relaxed it, HSE06 found forces of 0.08 eV/Å (rms), and took 1 step, which moved atoms by up to 0.04 Å. On the saddle as r²SCAN had relaxed it, HSE06 found forces of 0.08 eV/Å (rms), and took 1 step, which moved atoms by up to 0.06 Å.", "Of 2 candidate hops, the potential has a finished band for each. With no correction for the cell's size, it has the limiting hop's top at 0.67 eV. The lowest hop that this calculation left to the potential is one in which 2 atoms move together, by 2.15 and 2.15 Å, with its top at 0.12 eV.", "In the supercell the potential has 0.67 eV for the saddle that limits its own easiest path, and on the same structures, with no atom moved, a second potential, PET-OMat, has 0.72 eV.", "The remaining notes are on the crystal's structure and ground state.", "The crystal lies 18 meV per atom above another structure of this formula, one built by analogy with a form of Ba₂InGaO₅, in space group Imma."]}, "run_times": {"this_property": ["HSE06 single point, 5 runs: from 9 s (36 atoms, 4 k-points) to 3.6 min (109 atoms, 1 k-point, charged cell) on 16 vCPUs, summing to 8.3 min.", "r²SCAN single point (36 atoms, 4 k-points): 8 s on 4 vCPUs (AMD EPYC).", "r²SCAN single point, 4 runs (109 atoms, 1 k-point, charged cell): 13 to 15 s each on 16 vCPUs (AMD EPYC), summing to 56 s.", "The learned potential PET-MAD, relaxations and nudged elastic bands for an interstitial's hops, then single points of the smaller cell in PET-OMat (109 atoms, at least 2 paths, minima and saddles relaxed again with 325 atoms): 27 min on 16 vCPUs (AMD EPYC).", "The learned potential PET-MAD, finite-difference Hessian to precondition DFT's steps, 2 runs (109 atoms): 1.8 min each on 4 vCPUs (Intel Xeon).", "Together these used 9.9 vCPU-hours."]}}